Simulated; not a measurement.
{"formula": "C2H6NaO3PSe", "space_group": "P2_1/c", "property": "band gap", "method": {"name": "HSE06, without phonons or spin–orbit coupling, but for the values that name the coupling", "program": "dft", "known_error": "In our tests on crystals other than halides to which it gave 4 to 6 eV, HSE06 missed 14 measured band gaps by 0.4 eV on average, nearly always too narrow, and 28 edges of absorption by as much, either way."}, "values": {"band_gap_eV": 5.16, "gap_type": "direct", "valence_top_at": "Γ", "conduction_bottom_at": "Γ", "least_direct_gap_eV": 5.16, "band_gap_with_spin_orbit_eV": 5.16}, "structure": {"cell": {"a": 10.811, "b": 8.912, "c": 6.524, "beta": 93.95}, "sites": [["Na", "4e", 0.0266, 0.2203, 0.4136], ["H", "4e", 0.2503, 0.0953, 0.3486], ["H", "4e", 0.1741, 0.5777, 0.782], ["H", "4e", 0.3269, -0.0431, 0.2066], ["H", "4e", 0.3382, 0.1953, 0.6503], ["H", "4e", 0.452, 0.1688, 0.8613], ["H", "4e", 0.4874, 0.1211, 0.607], ["C", "4e", 0.2374, 0.4919, 0.7322], ["C", "4e", 0.4144, 0.126, 0.7139], ["P", "4e", 0.165, 0.5165, 0.3393], ["O", "4e", 0.1008, 0.6616, 0.3768], ["O", "4e", 0.1035, 0.0936, 0.6918], ["O", "4e", 0.1878, 0.0803, 0.0472], ["Se", "4e", 0.3542, 0.5798, 0.2484]], "relaxed_in": "r²SCAN+rVV10", "starting_structure": "a measured one from the Crystallography Open Database"}, "ground_state": {"method": "r²SCAN+rVV10", "program": "dft", "energy_above_hull_meV_per_atom": 128, "band_gap_eV": 4.27, "magnetic_order": "none"}, "notes_on_the_results": {"notes": ["Spin–orbit coupling doesn't change the gap in r²SCAN on this structure, and so is taken not to change HSE06's.", "The remaining notes are on the crystal's structure and ground state.", "Its volume ends 8% smaller than in the measured structure from which it began. The calculation leaves out thermal and zero-point expansion."]}, "run_times": {"this_property": ["HSE06 single point with band energies (56 atoms, 12 k-points, bands at 6 k-points): 44 s on 16 vCPUs (AMD EPYC).", "r²SCAN single point, 2 runs (56 atoms): 10 s (16 k-points) and 20 s (72 k-points) on 16 vCPUs (AMD EPYC).", "r²SCAN single point with band energies, 2 runs (56 atoms, 16 k-points): 10 s (bands at 5 k-points) and 22 s (bands at 68 k-points) on 16 vCPUs (AMD EPYC).", "r²SCAN+SOC single point with band energies (56 atoms, 16 k-points, with a search for the band edges over many further k-points): 40 s on 16 vCPUs (AMD EPYC).", "Together these used 39 vCPU-minutes.", "Of these, the runs added for a study of the band edges with spin–orbit coupling (methods run: r²SCAN, r²SCAN+SOC) used 27 vCPU-minutes.", "A calculation may also rest on runs that weren't added for it."]}}